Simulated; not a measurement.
{"formula": "BaGeV2O8", "space_group": "P-3", "property": "relaxed structure and formation energy", "method": {"name": "r²SCAN", "program": "dft", "known_error": "On oxides and halides in our tests, it missed measured formation enthalpies by 0.07 eV per atom and volumes by 1% on average. Its competing phases and elements may have used one too. Put on one zero, their energies agreed within 0.13 meV per atom in nine of ten, but about one magnetic run in fifty ended in another state."}, "notes": ["A learned potential took the relaxation's first steps, and DFT finished it. No distortion of lower symmetry was looked for, except any that an order of spins or orbitals brings, so the crystal may be unstable against one.", "The hull is built from a list of measured and predicted phases of these elements, in the same method. Most of those were relaxed by a learned potential and then loosely by DFT, which in a few left the potential's cell as it was.", "In our tests the cohesive energies of 22 transition metals missed by 0.4 eV per atom on average, and a compound carries its elements' errors in proportion.", "A label such as O1 counts that element's sites, in the structure's order.", "The formation energy is relative to bcc Ba, diamond Ge, bcc V and O₂ molecules.", "In our tests on thirteen oxides of pentavalent V, the gap in r²SCAN was from 13% narrower than the measured one to 30% wider, and more often wider."], "structure": {"cell": {"a": 5.218, "c": 7.249}, "sites": [["Ba", "1a", 0, 0, 0], ["Ge", "1b", 0, 0, 0.5], ["V", "2d", "1/3", "2/3", 0.2788], ["O", "2d", "1/3", "2/3", 0.0511], ["O", "6g", 0.0682, 0.3138, 0.3438]], "relaxed_in": "r²SCAN", "before_relaxation": {"source": "a calculated one from the Alexandria database", "space_group": "P-3", "cell": {"a": 5.338, "c": 7.356}, "sites": [["Ba", "1a", 0, 0, 0], ["Ge", "1b", 0, 0, 0.5], ["V", "2d", "1/3", "2/3", 0.2789], ["O", "2d", "1/3", "2/3", 0.0498], ["O", "6g", 0.0755, 0.3123, 0.3432]]}}, "values": {"formation_energy_eV_per_atom": -2.587, "energy_above_hull_meV_per_atom": 0, "cohesive_energy_eV_per_atom": 5.75, "band_gap_eV": 3.62, "gap_is_direct": false, "least_direct_gap_eV": 3.75, "density_g_per_cm3": 4.27, "volume_Å3_per_atom": 14.25, "magnetic_order": "none", "dimensions_of_bonding": 3, "is_polar": false, "nearest_neighbours_Å": {"V–O": 1.65, "Ge–O": 1.87, "Ba–O": 2.9}, "neighbours": {"Ba": "12 O (6 at 2.90 and 6 at 3.04 Å) [distorted BaO₁₂ cuboctahedron]", "Ge": "6 O at 1.87 Å [GeO₆ octahedron]", "V": "4 O (1 at 1.65 and 3 at 1.73 Å) [VO₄ tetrahedron, angles 106 to 113°]", "O1": "1 V at 1.65 Å and 3 Ba at 3.04 Å", "O2": "1 V at 1.73 Å, 1 Ge at 1.87 Å (V–O–Ge 143°) and 1 Ba at 2.90 Å"}, "shortest_distances_of_other_pairs_Å": {"Ge–V": 3.41, "Ba–Ge": 3.62, "Ba–V": 3.63}, "lowest_mixture_of_other_formulas": [{"formula": "BaV2O6", "space_group": "C222", "share_of_atoms": 0.75, "formation_energy_eV_per_atom": -2.843, "structure_is_from": "the Materials Project"}, {"formula": "GeO2", "space_group": "P4_2/mnm", "share_of_atoms": 0.25, "formation_energy_eV_per_atom": -1.818, "structure_is_from": "the Materials Project"}], "energy_above_that_mixture_meV_per_atom": -1}, "notes_on_the_results": {"notes": ["Through its 12 O, Ba shares faces with 2 Ge, and edges with 6 Ba and 6 V. Through its 6 O, Ge shares faces with 2 Ba, and corners with 6 V. Through its 4 O, V shares edges with 3 Ba, and corners with 3 Ge.", "Another structure of this formula, one from OQMD in space group C2/m, lies 4 meV per atom below the crystal, which counts as a tie, and its volume is about 3% larger.", "No moments survive from a start with parallel spins.", "The band gap is indirect, from M to a point near k = (0.65, −0.32, 0.26). The least direct gap lies at M. Here k is in the reciprocal axes of the conventional cell."]}, "run_times": {"relaxation_and_ground_state": ["The learned potential PET-OMat, first guess at the structure, which DFT may not use (12 atoms): 8 s on 4 vCPUs (Intel Xeon).", "r²SCAN single point, 2 runs (12 atoms): 14 s (245 k-points) and 16 s (72 k-points, spin-polarised) on 4 vCPUs (AMD EPYC).", "r²SCAN relaxation (12 atoms, 72 k-points, 8 steps): 15 s on 4 vCPUs (AMD EPYC).", "r²SCAN single point with band energies, 3 runs (12 atoms, 72 k-points): from 9 s (bands at 36 k-points) to 18 s (bands at 70 k-points) on 4 vCPUs (AMD EPYC), summing to 36 s.", "Together these used 5.9 vCPU-minutes."]}}